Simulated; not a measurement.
{"formula": "MgCd2ZnSe4", "space_group": "I-4", "property": "self-trapping of a carrier as a small polaron", "of": {"carrier": "hole"}, "method": {"name": "r²SCAN+rVV10 supercell at one k-point, searched from several distortions in PBEsol, with the carrier's self-interaction avoided by taking its energy from an orbital of the distorted, neutral cell and its forces from a run with a twentieth of it, and corrected for the cell's size", "program": "VASP 6.6.1, with our DFT code for the permittivities, and pydefect 0.10.1 for the correction", "known_error": "In 34 cases in oxides and halides, of which only three were free holes, it agreed with measurement on whether a carrier traps itself."}, "notes": ["A starting distortion around a single atom was calculated for Se, and for no other element.", "Only a few of the crystal's bonds and sites were distorted, so a trap elsewhere isn't ruled out.", "The remaining notes are on the crystal's structure and ground state.", "The gap in r²SCAN+rVV10 is typically 20 to 30% too narrow, by our tests."], "values": {"trapping_energy_eV": 0.0}, "structure": {"cell": {"a": 5.946, "c": 11.843}, "sites": [["Mg", "2a", 0, 0, 0], ["Cd", "2b", 0, 0, 0.5], ["Cd", "2c", 0, 0.5, 0.25], ["Zn", "2d", 0, 0.5, 0.75], ["Se", "8g", 0.2299, 0.2579, 0.8716]], "relaxed_in": "r²SCAN+rVV10", "starting_structure": "a calculated one from the Open Quantum Materials Database"}, "ground_state": {"method": "r²SCAN+rVV10", "program": "our DFT code", "energy_above_hull_meV_per_atom": 12, "magnetic_order": "none"}, "notes_on_the_results": {"notes": ["The supercell has 48 atoms, and its images lie 11.1 Å apart. In that cell, at one mean-value k-point, away from Γ, VASP relaxed three starting distortions with PBEsol, in which none bound the hole, and then the likeliest that hadn't stayed localised with r²SCAN+rVV10. In r²SCAN+rVV10, at that k-point, the undistorted cell's highest filled orbital is 83% on Se, 10% on Cd and 7% on Zn, counting only what lies within spheres about the atoms.", "No self-trapped hole was found. Held on a pair of Se that were 4.12 Å apart, it costs 0.6 eV more than a free one in PBEsol. From the likeliest other starting structure it spread too far to count as localised in both functionals, even when the forces that it exerts on the atoms were artificially increased. So the trapping energy is given as 0. A large polaron, wider than the cell, isn't ruled out."]}, "run_times": {"this_property": ["Our DFT code, r²SCAN single point, 2 runs (8 atoms): 6 s (4×4×4 k-mesh) and 14 s (200 k-points) on 4 vCPUs.", "Our DFT code, r²SCAN single point with band energies, 2 runs (8 atoms, 4×4×4 k-mesh): 11 s (bands at 62 k-points) and 14 s (bands at 3 k-points) on 4 vCPUs (Intel Xeon).", "Our DFT code, r²SCAN DFPT Γ-point phonons, permittivity and Born charges with their ground state (8 atoms, 75 k-points, further k-points of its own for the field's response): 43 s on 16 vCPUs (AMD EPYC).", "pydefect, finite-size charge corrections, 2 runs: 2 to 3 s each on 4 vCPUs (AMD EPYC)."]}}